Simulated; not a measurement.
{"formula": "SrCa3O4", "space_group": "Pm-3m", "property": "point defect", "of": {"defect": "Ca on Sr's site"}, "method": {"name": "DD-RSH-CAM supercell at one k-point, with the atoms held where r²SCAN left them after a search in PBEsol, and corrected for its size", "program": "VASP 6.6.1, with our DFT code for the band gap and the permittivities, and pydefect 0.10.1 for the correction"}, "notes": ["An electron that might trap itself beside it wasn't sought. This Ca has no valence electron left to give once the defect's charge is 0, so at +2 the further holes are on the host's atoms. Only the nearest neighbours are listed, so longer bonds may be left out.", "In our tests on nine oxides of Zn, Cd or main-group metals, DD-RSH-CAM's gap was always wider than the measured one, by 0.7 eV on average. So this gap may be too wide, and levels may lie nearer one edge or both than is given.", "The remaining notes are on the crystal's structure and ground state.", "The gap in r²SCAN is typically 20 to 30% too narrow, by our tests."], "caution": "Some of these results are doubtful; see the notes after them.", "values": {"host_band_gap_eV": 6.76, "stable_charges": null, "transition_levels": [{"charges": "+2/+1", "above_valence_band_eV": null, "below_conduction_band_eV": null}, {"charges": "+1/0", "above_valence_band_eV": null, "below_conduction_band_eV": null}]}, "structure": {"cell": {"a": 4.901}, "sites": [["Sr", "1a", 0, 0, 0], ["Ca", "3c", 0, 0.5, 0.5], ["O", "1b", 0.5, 0.5, 0.5], ["O", "3d", 0.5, 0, 0]], "relaxed_in": "r²SCAN", "starting_structure": "a calculated one from the Materials Project"}, "ground_state": {"method": "r²SCAN", "program": "our DFT code", "energy_above_hull_meV_per_atom": 45, "magnetic_order": "none"}, "notes_on_the_results": {"notes": ["Charges from +2 to −2 were calculated, in a supercell of 64 atoms whose images lie 9.8 Å apart. There, at one mean-value k-point, away from Γ, VASP relaxed 16 defect structures with PBEsol, and then, with r²SCAN, the best at each charge that the defect held. A relaxation stops, often at its first step in the second functional, once it is predicted to gain under 4 meV more in the first or 8 meV in the second, and that gain is counted. One that runs out of steps may have up to 50 meV left. The size correction (after Kumagai and Oba) uses a static permittivity of 18.2.", "VASP then ran DD-RSH-CAM on three of the defect's structures and on the perfect cell, with the atoms held. Those are the states that were stable in r²SCAN or might become so, and the hybrid hasn't tested any other charge. The valence-band top is the perfect cell's highest level, moved by r²SCAN's step from its k-point to the true top, and the gap of 6.8 eV is DD-RSH-CAM's by our DFT code. DD-RSH-CAM's share of exact exchange falls from 100% at short range to 28% at long range, which is the inverse of the crystal's electronic permittivity, and is half way between at 0.3 Å.", "The study in r²SCAN has these doubts. A hole traps itself beside it by 0.22 eV, and in the perfect crystal by 0.41 eV, so the defect hardly binds it, and the energy and levels at a charge of +1 aren't counted. The hybrid ran only on its structures, so a level beside a charge of +1 isn't settled here either.", "As the Fermi level rises through the gap, the defect's charge seems to go from +2 to +1, then 0. (+2/+1) isn't settled, and came out 0.37 eV above the valence-band top and 6.39 eV below the conduction-band bottom. (+1/0) isn't settled, and came out 0.96 eV above the valence-band top and 5.81 eV below the conduction-band bottom. No negative state was found to be stable in the gap.", "Counting from the valence-band top, the study from r²SCAN's energies, in HSE06's gap of 5.0 eV, has (+1/0) at 0.22 eV. That puts (+1/0) 4.81 eV below HSE06's conduction-band bottom. That study's energy at a charge of +1 isn't plain r²SCAN's, whose self-interaction tends to spread a carrier. The trapped hole's energy is taken from its orbital, as calculated in the same structure without that carrier. Not all of that study's levels are settled.", "At a charge of 0, it has 6 O at 2.38 Å, where Sr had 6 O at 2.45 Å. At a charge of +1, with one unpaired electron and 81% of the atoms' spin on one O, it has 6 O at 2.35 to 2.45 Å, where Sr had 6 O at 2.45 Å. At a charge of +2, it has 6 O at 2.27 to 2.40 Å, where Sr had 6 O at 2.45 Å, and lies 0.3 Å off the site, and 2 O atoms have moved 1.0 Å off their sites, and two O have formed a bond of 1.56 Å.", "At a charge of +2, DD-RSH-CAM leaves a force of 1.1 eV/Å, net of any in the perfect cell, on an atom, so that state might gain up to some tenths of an eV by relaxing."], "on_the_method": {"known_error": "This sort of defect wasn't checked systematically, but donors' levels deeper than 0.1 eV were 0.4 eV from measured ones on average, and anion vacancies' 0.2 eV."}}, "run_times": {"this_property": ["Our DFT code, r²SCAN DFPT permittivity and Born charges with their ground state (8 atoms, 5×5×5 k-mesh, further k-points of its own for the field's response): 8 s on 4 vCPUs (AMD EPYC 9R45).", "Our DFT code, RPA@r²SCAN dielectric matrix at one q-point with its ground state (8 atoms, 4 k-points, 1,057 empty bands, 150 eV screening cutoff): 17 s on 16 vCPUs (AMD EPYC).", "Our DFT code, DD-RSH-CAM single point (8 atoms, 54 k-points): 15 s on 16 vCPUs (AMD EPYC).", "Our DFT code, r²SCAN single point (8 atoms, 5×5×5 k-mesh): 4 s on 4 vCPUs (Intel Xeon 6975P-C).", "Our DFT code, HSE06 single point (8 atoms, 54 k-points): 6 s on 16 vCPUs (Intel Xeon).", "Our DFT code, r²SCAN single point with band energies (8 atoms, 256 k-points, bands at 4 k-points): 6 s on 4 vCPUs (Intel Xeon 6975P-C).", "Our DFT code, r²SCAN DFPT Γ-point phonons, permittivity and Born charges with their ground state (8 atoms, 5×5×5 k-mesh, further k-points of its own for the field's response): 37 s on 4 vCPUs (Intel Xeon Platinum 8375C).", "pydefect, finite-size charge corrections, 17 runs: 2 to 4 s each on 4 vCPUs (AMD EPYC), summing to 47 s.", "Its runs, timed or not, include those on the perfect crystal, and the semilocal search for the defect's structures."]}}